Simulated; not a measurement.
{"what": "The passage of one Ca atom through monolayer 1T-SnS₂ with two S vacancies, one in each face and as close as they can be.", "series": ["Metals through monolayer 1T-SnS₂ with two S vacancies, one in each face and as close as they can be (the metal changes)", "Ca through openings in monolayer 1T-SnS₂ (the opening changes)", "Ca through sheets with two chalcogen vacancies, one in each face and as close as they can be (the sheet changes)"], "method": "Plane-wave PAW DFT in our DFT code, with a smooth cutoff about 330 eV, Gaussian smearing of 0.01 eV, a dipole correction and a search for lower electronic states at each minimum and top. Structures, and every value that names no other method, are from r²SCAN+rVV10 on Γ alone, at its own lattice constant. The values of HSE06+rVV10, rev-vdW-DF2, RPBE are single points at those structures, and not their own minima or saddles. HSE06's rVV10 has our DFT code's own fitted damping. RPBE has no dispersion. Each value under energies includes the change that r²SCAN+rVV10 gave on a Γ-centred 3×3 k-mesh. The periodic cell is neutral, with one guest, and the sheet free-standing, with no substrate, metal film or field. Energies are static, with no zero-point or thermal terms, and with collinear spin and no spin–orbit coupling.", "search": "The learned potential PET-MAD-S 1.6 proposed the structures: it dropped the atom on up to ten spots of each face (or of one, where they're alike) and put it at 16 random places in the sheet, all within 3.4 Å of the defect's middle, and relaxed 15 ways through, of which 3 had their minima relaxed in DFT. The minima and tops given here were then relaxed in r²SCAN+rVV10, with every atom free and the cell fixed, the tops by a climbing elastic band. The atom was also dropped into the widest channel in r²SCAN+rVV10 itself. The path is the lowest over all those hops, which may be joined through copies by symmetry. Hops that looked far lower than the highest weren't climbed. No path was tried on which the atom stays behind in place of one of the sheet's, so a lower route may exist.", "lab_check": "The barriers are unchecked, as we found no measured one for a metal's passage through a known opening. Against related measurements, mostly on supported sheets or bulk crystals, r²SCAN+rVV10 missed two of our marks. Taking a top under the free atom's energy plus 0.3 eV as passable, it gave 4 of 5 reported outcomes (3 of them inferred with DFT's help), but not the only one that was blocked, Au at bilayer silica. For K on graphene it gave a binding 46% (0.46 eV) stronger, and a height just over 7% lower, than those on graphite, against marks of 25% and 7%. It met our marks on 6 bond lengths in graphene's holes (1.2% off on average; 4 are EXAFS fits of N-doped carbon powders) and on adatoms' sites and magnetism (5 of 6 right, but not Co's site).", "known_errors": "The search can miss a lower path or minimum. A second one, with other random starts and twice the effort, moved 5 of 58 random cases' barriers by over 0.1 eV: one down by 0.4 eV (53%), and four up by 8 to 14%. Another learned potential led DFT to a barrier over 0.1 eV lower in 2 of 27 (by 4 to 5%), and to such a deeper minimum in 1 of 28 (by 7% of its binding). Cells about twice as large moved 10 barriers by 0.05 eV on average (1.5% of their mean, but 45% of the smallest), and their binding energies by up to 7%, though the cases that depend most on the k-mesh weren't among them. In 4 cases VASP, on the same structures, differed by up to 0.02 eV in the barrier (at most 8%) and up to 0.13 eV in the binding energy (29% of that one).", "definitions": "A minimum counts if the guest has pulled none of the sheet's atoms from its place and lies within 4.2 Å of the defect's axis, or else only where no other was found. A landing is the lowest such one that an atom dropped from that side relaxed into, which can lie within the sheet, or at which the proposed paths stopped at over 2.0 Å from the middle on that side, if the way from there has the same top. A barrier is the path's top over that landing, so it leaves out the energy to get away again afterwards. The binding energy is the free atom's and the empty sheet's, less that of the deepest minimum that counts, which needn't lie on the path. A height is over the sheet's middle plane, as that lies about the atom. The solid metal is fcc Ca. An atom is out of its place if it has lost over half of its bonds or, except at a landing, if the guest has taken its site. Such exchanges weren't searched for, and can lie much deeper.", "doubts": ["Some of these results are doubtful; see the notes after them."], "empty_sheet": {"cell": "Sn16S30", "unstrained_lattice_constant_A": 3.655, "faces_are_alike": true, "widest_straight_channel_radius_to_the_nuclei_A": 2.09, "cell_moment_muB": {"r²SCAN+rVV10": 0.0, "HSE06+rVV10": 0.0, "rev-vdW-DF2": 0.0, "RPBE": 0.0}, "highest_filled_and_lowest_empty_level_from_the_upper_vacuum_eV": {"r²SCAN+rVV10": [-6.17, -5.03], "HSE06+rVV10": [-6.42, -4.85]}, "about": "This is the lowest form that was found from starts near the plain cut. One whose atoms have hopped to other sites could be lower.", "largest_move_as_the_opening_relaxed_A": 0.64}, "free_atom_moment_muB": {"r²SCAN+rVV10": 0.0, "HSE06+rVV10": 0.0, "rev-vdW-DF2": 0.0, "RPBE": 0.0}, "energies": {"barrier_from_above_eV": {"r²SCAN+rVV10": 2.46, "HSE06+rVV10": 2.4, "rev-vdW-DF2": 2.17, "RPBE": 1.73}, "binding_energy_eV": {"r²SCAN+rVV10": 4.85, "HSE06+rVV10": 4.57, "rev-vdW-DF2": 4.53, "RPBE": 3.97}, "top_over_the_free_atom_eV": {"r²SCAN+rVV10": -2.4, "HSE06+rVV10": -2.17, "rev-vdW-DF2": -2.36, "RPBE": -2.25}, "deepest_minimum_over_the_solid_metal_eV": {"r²SCAN+rVV10": -2.62}, "top_over_the_solid_metal_eV": {"r²SCAN+rVV10": -0.16}, "deepest_minimum_over_an_adatom_on_the_perfect_sheet_eV": {"r²SCAN+rVV10": -0.75, "HSE06+rVV10": -0.78, "rev-vdW-DF2": -0.63, "RPBE": -0.68}, "top_over_an_adatom_on_the_perfect_sheet_eV": {"r²SCAN+rVV10": 1.71, "HSE06+rVV10": 1.63, "rev-vdW-DF2": 1.55, "RPBE": 1.05}}, "agreement": {"barrier_from_above": "The 4 functionals span 0.73 eV (30% of r²SCAN+rVV10's value), and agree on the sign.", "binding_energy": "The 4 functionals span 0.88 eV (18% of r²SCAN+rVV10's value), and agree on the sign.", "top_over_the_free_atom": "The 4 functionals span 0.23 eV (10% of r²SCAN+rVV10's value), and agree on the sign."}, "rates": {"about": "log₁₀ of the passages a second of an atom at the upper landing, by Arrhenius's law with an assumed, and not calculated, attempt frequency of 10¹³ per second. It leaves out getting away on the far side, and the atom's leaving by easier ways.", "at_100_C": {"r²SCAN+rVV10": -20.2, "HSE06+rVV10": -19.4, "rev-vdW-DF2": -16.3, "RPBE": -10.4, "spread_in_decades": 9.9}, "at_400_C": {"r²SCAN+rVV10": -5.4, "HSE06+rVV10": -5.0, "rev-vdW-DF2": -3.2, "RPBE": 0.0, "spread_in_decades": 5.5}}, "landing_from_above": {"height_A": 3.16, "nearest_neighbours_A": {"S": [2.6, 2.63, 2.63]}, "guest_hirshfeld_moment_muB": 0.0, "guest_bader_charge_e": 1.52, "sheet_bonds_opened": ["S–Sn from 2.44 to 3.06 Å", "S–Sn from 2.51 to 3.37 Å"], "largest_move_of_a_sheet_atom_A": 1.03, "cell_moment_muB": {"r²SCAN+rVV10": 0.0, "HSE06+rVV10": 0.0, "rev-vdW-DF2": 0.0, "RPBE": 0.0}, "highest_filled_and_lowest_empty_level_from_the_upper_vacuum_eV": {"r²SCAN+rVV10": [-4.91, -3.92], "HSE06+rVV10": [-5.15, -3.75]}}, "top_of_the_path": {"height_A": 0.29, "nearest_neighbours_A": {"S": [2.63, 2.65], "Sn": [3.15, 3.19, 3.28]}, "guest_hirshfeld_moment_muB": 0.0, "guest_bader_charge_e": 1.47, "sheet_bonds_opened": ["S–Sn from 2.74 to 3.32 Å", "S–Sn from 2.59 to 3.75 Å", "S–Sn from 2.63 to 4.56 Å", "S–Sn from 2.56 to 3.34 Å", "S–Sn from 2.55 to 3.82 Å", "S–Sn from 2.62 to 3.19 Å"], "largest_move_of_a_sheet_atom_A": 1.85, "cell_moment_muB": {"r²SCAN+rVV10": 0.0, "HSE06+rVV10": 0.0, "rev-vdW-DF2": 0.0, "RPBE": 0.0}, "highest_filled_and_lowest_empty_level_from_the_upper_vacuum_eV": {"r²SCAN+rVV10": [-5.93, -4.98], "HSE06+rVV10": [-6.19, -4.81]}, "energy_of_bending_the_sheet_alone_eV": 4.72}, "path": {"about": "From above to below, in r²SCAN+rVV10, without the finer mesh. Energies count from the landing from above, and the images' include the smearing's entropy.", "steps": [{"minimum_eV": 0.0, "height_A": 3.16, "nearest_neighbours_A": {"S": [2.6, 2.63, 2.63]}}, {"hop": "climbed", "top_eV": 0.9, "images_height_A": [3.16, 2.86, 2.38, 2.17, 2.1, 2.06, 1.93], "images_eV": [0.0, 0.34, 0.68, 0.59, 0.9, 0.4, 0.25], "images_cell_moment_muB": [0, 0, 0, 0, 0, 0, 0], "its_dips_relaxed": [{"minimum_eV": 0.58, "height_A": 2.18, "nearest_neighbours_A": {"S": [2.58, 2.58], "Sn": [3.08, 3.09, 3.17]}}]}, {"minimum_eV": 0.25, "height_A": 1.93, "nearest_neighbours_A": {"S": [2.74, 2.74], "Sn": [3.1, 3.11]}}, {"hop": "a copy of another by symmetry", "top_eV": 1.38, "images_height_A": [1.93, 2.18, 2.38, 2.57, 2.52, 2.42, 2.04, 1.63, 1.85], "images_eV": [0.25, 0.36, 0.64, 0.46, 1.38, 1.24, 1.13, 0.89, 0.65], "images_cell_moment_muB": [0, 0, 0, 0, 0, 0, 0, 0, 0], "its_dips_relaxed": [{"minimum_eV": 0.45, "height_A": 2.61, "nearest_neighbours_A": {"S": [2.64, 2.84], "Sn": [2.98]}}]}, {"minimum_eV": 0.65, "height_A": 1.85, "nearest_neighbours_A": {"S": [2.65, 2.79, 2.84], "Sn": [3.06]}}, {"hop": "a copy of another by symmetry", "top_eV": 2.15, "images_height_A": [1.85, 2.0, 1.42, 0.29, -1.64, -3.2, -2.9, -2.51, -1.93], "images_eV": [0.65, 1.17, 1.57, 2.15, 1.69, 1.52, 1.6, 0.65, 0.25], "images_cell_moment_muB": [0, 0, 0, 0, 0, 0, 0, 0, 0], "its_dips_relaxed": [{"minimum_eV": 1.38, "height_A": -3.17, "nearest_neighbours_A": {"S": [2.63, 2.75, 2.83], "Sn": [3.32]}}]}, {"minimum_eV": 0.25, "height_A": -1.93, "nearest_neighbours_A": {"S": [2.74, 2.74], "Sn": [3.1, 3.11]}}, {"hop": "a copy of another by symmetry", "top_eV": 0.9, "images_height_A": [-1.93, -2.06, -2.1, -2.17, -2.38, -2.86, -3.16], "images_eV": [0.25, 0.4, 0.9, 0.59, 0.68, 0.34, 0.0], "images_cell_moment_muB": [0, 0, 0, 0, 0, 0, 0], "its_dips_relaxed": [{"minimum_eV": 0.58, "height_A": -2.18, "nearest_neighbours_A": {"S": [2.58, 2.58], "Sn": [3.08, 3.09, 3.17]}}]}, {"minimum_eV": 0.0, "height_A": -3.16, "nearest_neighbours_A": {"S": [2.6, 2.63, 2.63]}}], "crosses_this_far_from_the_axis_A": 1.8, "higher_paths_tops_eV": [2.31, 2.38]}, "structures": {"about": "Cartesian positions in Å, from r²SCAN+rVV10, of the guest and of 24 of the sheet's atoms about its way.", "cell": [[14.62, 0.0, 0.0], [-7.31, 12.662, 0.0], [0.0, 0.0, 17.0]], "empty": ["Sn -0.93 1.43 -0.62", "S -0.83 3.43 1.08", "S -2.94 2.68 -1.66", "Sn 2.73 -4.71 0.12", "Sn 0.93 -1.43 0.62", "S 2.94 -2.68 1.66", "S 0.83 -3.43 -1.08", "Sn 2.96 1.70 -0.58", "S 4.48 0.63 1.28", "S 2.75 -0.53 -1.54", "Sn 0.91 4.70 -0.26", "S 2.71 3.53 1.17", "S 1.10 2.77 -1.89", "Sn 4.54 -1.55 -0.04", "S 4.50 -3.69 -1.45", "S 6.43 -0.54 -1.49", "S 4.83 2.78 -1.72", "Sn -4.54 1.55 0.04", "S -2.75 0.53 1.54", "S -4.48 -0.63 -1.28", "Sn -0.91 -4.70 0.26", "Sn -2.96 -1.70 0.58", "S -1.10 -2.77 1.89", "S -2.71 -3.53 -1.17"], "landing_from_above": ["Ca -2.89 -1.54 3.04", "Sn -0.90 1.50 -0.16", "S -0.83 3.66 1.32", "S -2.83 2.64 -1.47", "Sn 2.72 -4.72 0.19", "Sn 0.85 -1.52 0.78", "S 2.98 -2.70 1.72", "S 0.80 -3.45 -0.99", "Sn 2.90 1.69 -0.54", "S 4.48 0.62 1.30", "S 2.64 -0.55 -1.44", "Sn 0.90 4.71 -0.21", "S 2.70 3.52 1.22", "S 1.01 2.72 -1.78", "Sn 4.51 -1.55 -0.01", "S 4.47 -3.68 -1.42", "S 6.34 -0.52 -1.53", "S 4.77 2.74 -1.71", "Sn -4.57 1.59 0.09", "S -2.87 0.71 1.73", "S -4.64 -0.44 -1.53", "Sn -0.94 -4.77 0.29", "Sn -2.60 -1.51 -0.36", "S -0.93 -3.03 2.14", "S -2.66 -3.88 -1.44"], "top_of_the_path": ["Ca 1.81 0.14 -0.21", "Sn -1.03 1.52 -0.61", "S -0.71 3.50 0.92", "S -2.95 2.67 -1.67", "Sn 2.74 -4.81 0.85", "Sn 1.01 -1.88 2.07", "S 2.80 -3.37 2.83", "S 1.02 -3.15 -0.26", "Sn 2.92 2.41 -2.30", "S 3.89 -0.03 1.43", "S 3.02 0.10 -2.55", "Sn 0.92 4.77 -0.66", "S 2.72 3.11 0.16", "S 0.74 3.35 -2.74", "Sn 4.93 -1.71 0.23", "S 4.31 -3.74 -0.92", "S 6.44 -1.00 -1.53", "S 4.99 3.54 -2.66", "Sn -4.71 1.55 -0.07", "S -2.52 0.58 1.41", "S -4.43 -0.65 -1.23", "Sn -0.87 -4.73 0.52", "Sn -2.85 -1.72 0.78", "S -1.31 -3.03 2.40", "S -2.49 -3.39 -0.98"]}, "notes_on_the_results": {"doubts": ["The finer k-mesh moved r²SCAN+rVV10's barrier from 2.16 to 2.46 eV, so it probably depends on the cell's size too."]}, "run_times": ["relaxation with r²SCAN+rVV10 in our DFT code (3 atoms): 7 s on 8 vCPUs (AMD EPYC).", "starting structures, relaxed by the learned potential PET-MAD-S 1.6 (46 atoms): 40 s on 4 vCPUs (AMD EPYC).", "r²SCAN+rVV10 relaxations in our DFT code, with searches for lower electronic states, 27 runs (46 to 47 atoms): 23 to 119 s each on 16 vCPUs (AMD EPYC, Intel Xeon).", "a search for resting places and paths, by the learned potential PET-MAD-S 1.6 (47 atoms): 558 s on 8 vCPUs (Intel Xeon).", "r²SCAN+rVV10 climbing elastic band in our DFT code, with a search for lower electronic states at its top, 6 runs (47 atoms): 173 to 488 s each on 16 vCPUs (AMD EPYC, AMD EPYC 9755, Intel Xeon).", "single points in our DFT code, with searches for lower electronic states, by r²SCAN+rVV10, rev-vdW-DF2, RPBE, 4 runs (1 to 47 atoms): 56 to 171 s each on 16 vCPUs (AMD EPYC, AMD EPYC 9755).", "HSE06+rVV10 single point in our DFT code, started from r²SCAN+rVV10's, with searches for lower electronic states, 2 runs (47 atoms): 18 to 19 s each on one H100.", "single points in our DFT code, with searches for lower electronic states, by r²SCAN+rVV10 (46 atoms): 218 s on 16 vCPUs (Intel Xeon).", "HSE06+rVV10 single point in our DFT code, started from r²SCAN+rVV10's, with searches for lower electronic states, 2 runs (1 to 46 atoms): 21 to 23 s each on one H200.", "r²SCAN+rVV10 relaxation of the solid metal in our DFT code (1 atoms): 32 s on 8 vCPUs (AMD EPYC)."]}